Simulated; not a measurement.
{"formula": "La2Fe2Al", "space_group": "P4/mbm", "property": "orbital make-up of the electronic states", "method": {"name": "r²SCAN, with Löwdin's projections of the states", "program": "our DFT code", "known_error": "In our tests on 61 crystals, our DFT code and VASP agreed within 0.05 eV on a centre and 1 point on a share nine times in ten, but another choice of orbitals often changes a share by 10 to 60% of itself, and typically moves a centre by 0.1 eV, or by 0.3 for an early metal's d and 0.7 for a metal's p."}, "notes": ["Our DFT code projects the states on free atoms' orbitals, made orthogonal by Löwdin's method, and our own script averages over energy, so counts and shares are approximate.", "A shell's centre is the mean energy of the middle 80% of its filled states, over all its element's atoms, and its marks are the means around their 10% and 90% points. Its count includes its share of the bonds, so a formally empty shell has one too.", "Energies are from the Fermi level, and states are counted down to −12 eV, or −17 for La 5d and Al 3p. A shell may have gaps between its marks, so its centre is a mean and needn't be a level. Weight in a distant band can pull a mark far out, and the centre too.", "Densities of states are of both spins, and are converged to about 5%, except beside narrow peaks and in dips. Those at the Fermi level are averaged over about 0.1 eV, so beside a steep edge they take in its tail.", "The rest of the states lies in shells that aren't named, such as most elements' outer s, or in no orbital, as between the atoms. Most metals' empty p shells aren't projected on, so their neighbours' counts and shares take in part of that weight.", "The d shell of La is wide enough to take in part of the neighbours' states, so its weight in the filled states and at the Fermi level can be too high.", "The f shell of La is empty in the free atom, so its count is mixed in from other states, and its weight in the filled states and at the Fermi level depends much on the projection.", "The remaining notes are on the crystal's structure and ground state.", "r²SCAN puts the magnetic metals Cr, Fe and Co too low in energy beside many of their compounds, so one that has been made can seem unstable, most of all where that element is among its competing phases.", "r²SCAN can give a metal moments that are too large, or that the real one lacks, and can choose the wrong order."], "caution": "The crystal's structure or ground state is in some doubt; see the notes after the results.", "values": {"filled_shells": {"La 5d": {"electrons_per_atom": 2.5, "centre_eV": -1.93, "lower_mark_eV": -4.5, "upper_mark_eV": -0.4}, "La 4f": {"electrons_per_atom": 0.2, "centre_eV": -1.2, "lower_mark_eV": -3.1, "upper_mark_eV": -0.2}, "Fe 3d": {"electrons_per_atom": 6.7, "centre_eV": -2.36, "lower_mark_eV": -3.6, "upper_mark_eV": -0.7}, "Al 3p": {"electrons_per_atom": 2.3, "centre_eV": -1.84, "lower_mark_eV": -4.5, "upper_mark_eV": -0.4}}, "states_at_the_fermi_level_per_eV_per_atom": 0.75, "mean_states_per_eV_per_atom_in_ranges_from_the_fermi_level": {"−1.5 to 0 eV": 1.07, "−0.3 to 0 eV": 0.79, "0 to 0.3 eV": 0.69, "0 to 1.5 eV": 1.02}, "shares_at_the_fermi_level_percent": {"La 5d": 36, "Fe 3d": 30, "Al 3p": 16, "La 4f": 5, "the rest": 12}, "states_at_the_fermi_level_per_eV_per_atom_of_its_element": {"La 5d": 0.68, "La 4f": 0.097, "Fe 3d": 0.57, "Al 3p": 0.58}}, "structure": {"cell": {"a": 7.092, "c": 4.457}, "sites": [["La", "4g", 0.1857, 0.6857, 0], ["Fe", "4h", 0.383, 0.883, 0.5], ["Al", "2b", 0, 0, 0.5]], "relaxed_in": "r²SCAN", "starting_structure": "a guess, made by putting other elements into a known structure and scaling its cell"}, "ground_state": {"method": "r²SCAN", "program": "our DFT code", "energy_above_hull_meV_per_atom": 235, "magnetic_order": "ferromagnetic", "kind_of_order_is_decided_in_this_method": false}, "notes_on_the_results": {"notes": ["Within 1.5 eV of the Fermi level the density of states, per eV and atom and averaged over about 0.1 eV, is highest (1.62) at +1.45 eV. Within 1.5 eV of the Fermi level it is lowest (0.67) at +0.20 eV.", "The remaining notes are on the crystal's structure and ground state.", "The crystal's relaxation moved far from the starting structure.", "The magnetic order is undecided, since the lowest states are too close to rank with confidence."]}, "run_times": {"this_property": ["Our DFT code, r²SCAN single point with density of states (10 atoms, 200 k-points, 1,500-point k-mesh for the density of states, spin-polarised): 79 s on 16 vCPUs (Intel Xeon)."]}}